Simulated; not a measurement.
{"formula": "BaSr2Al2As4", "space_group": "C2/m", "property": "spin–orbit splittings at the band edges", "method": {"name": "r²SCAN with spin–orbit coupling", "program": "dft", "known_error": "In our tests on 11 semiconductors with no atom heavier than tellurium, r²SCAN's split-off energies were typically 5% under the measured ones (in Carrier and Wei, arXiv:cond-mat/0403409), while its gaps are usually too narrow, and its spin splittings have had only one test against measurement (Sakano et al., arXiv:1205.3005)."}, "notes": ["The bands, and so the gap, were made self-consistent with spin–orbit coupling, with no atom moved.", "The crystal has an inversion, which with time reversal keeps every level twofold, so no band's spins are split.", "Coordinates of k are in the reciprocal axes of the conventional cell."], "caution": "The crystal's structure or ground state is in some doubt; see the notes after the results.", "values": {"r²SCAN_gap_without_the_coupling_eV": 0.57, "r²SCAN_gap_with_the_coupling_eV": 0.57, "valence_top_at": "near k = (1, 0.14, 0)", "conduction_bottom_at": "zone-boundary point k = (1, 0, 0)", "valence_spin_splitting_meV": 0, "valence_spin_splitting_coefficient_α_eV_Å": 0, "conduction_spin_splitting_meV": 0, "conduction_spin_splitting_coefficient_α_eV_Å": 0}, "structure": {"cell": {"a": 17.068, "b": 4.123, "c": 8.622, "beta": 120.14}, "sites": [["Ba", "2a", 0, 0, 0], ["Sr", "4i", 0.115, 0, 0.6494], ["Al", "4i", 0.3287, 0, 0.6212], ["As", "4i", 0.2243, 0, 0.2807], ["As", "4i", 0.4831, 0, 0.6907]], "relaxed_in": "r²SCAN+rVV10", "starting_structure": "a calculated one from the Alexandria database"}, "ground_state": {"method": "r²SCAN+rVV10", "program": "dft", "energy_above_hull_meV_per_atom": 112, "magnetic_order": "none"}, "notes_on_the_results": {"notes": ["Without the coupling, neither edge is a threefold level that lies clear of the other bands, so no split-off energy is given.", "The remaining notes are on the crystal's structure and ground state.", "At its size, the gap in r²SCAN+rVV10 is typically 20 to 40% too narrow, by our tests, and can be under half the real one."]}, "run_times": {"this_property": ["r²SCAN single point, 2 runs (9 atoms): 10 s (40 k-points) and 25 s (160 k-points) on 4 vCPUs (Intel Xeon).", "r²SCAN single point with band energies (9 atoms, 96 k-points, bands at 178 k-points): 16 s on 16 vCPUs (Intel Xeon).", "r²SCAN single point with band energies, 2 runs (9 atoms, 96 k-points): 24 s (bands at 32 k-points) and 31 s (bands at 26 k-points) on 4 vCPUs (Intel Xeon).", "r²SCAN+SOC single point with band energies (9 atoms, 64 k-points, with a search for the band edges over many further k-points): 22 s on 16 vCPUs (Intel Xeon).", "Together these used 16 vCPU-minutes."]}}